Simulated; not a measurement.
{"formula": "Fe5Co3", "space_group": "P4/mmm", "property": "magnetic moments under pressure", "method": {"name": "r²SCAN, from cells of slightly less and more volume with the shape and atoms relaxed, at 0 K", "program": "dft", "known_error": "In our tests of r²SCAN on three strongly magnetic metals, the net moment's fall with pressure was within 12% of the measured one in two of them, but three times too small in YFe₂, and in 29 crystals whose d ln m/d ln V was 1 or more, another meta-GGA found no magnetic order in half, and typically differed by a factor of two in the rest."}, "notes": ["The remaining notes are on the crystal's structure and ground state.", "r²SCAN can give a metal moments that are too large, or that the real one lacks, and can choose the wrong order."], "structure": {"cell": {"a": 5.686, "c": 2.825}, "sites": [["Fe", "1a", 0, 0, 0], ["Fe", "4k", 0.2514, 0.2514, 0.5], ["Co", "1c", 0.5, 0.5, 0], ["Co", "2f", 0, 0.5, 0]], "relaxed_in": "r²SCAN", "starting_structure": "a calculated one from the Alexandria database"}, "values": {"log_moment_slope_with_log_volume": 0.38, "hydrostatic_bulk_modulus_GPa": 203}, "ground_state": {"method": "r²SCAN", "program": "dft", "energy_above_hull_meV_per_atom": 0, "magnetic_order": "ferromagnetic"}, "notes_on_the_results": {"notes": ["With 2% less and more volume (steps of 0.02 in ln V), and the shape and atoms relaxed, in the same magnetic order, the pressure changes by +4.25 and −3.86 GPa, which is a bulk modulus of 203 GPa. Each 1% of volume changes a by 0.35% and c by 0.31%.", "The integral of the spin density's size, which is 2.70 μB per atom, changes by −0.77% when squeezed and by +0.77% when stretched, so d ln m/d ln V is 0.38. The net moment changes by −0.087 and +0.087 μB per formula unit."]}, "run_times": {"this_property": ["r²SCAN relaxation in a fixed cell, 5 runs (8 atoms, 864 k-points, spin-polarised): from 14 s to 18 s (both of those: 2 steps) on 16 vCPUs (AMD EPYC), summing to 78 s."]}}